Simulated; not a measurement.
{"formula": "C10H11NO2S", "space_group": "P-1", "property": "electric field gradients and quadrupole couplings", "method": {"name": "r²SCAN+rVV10", "program": "dft", "known_error": "In our tests on 74 crystals, 83 quadrupole couplings of various elements lay typically 10% from the measured ones, and within 25% four times in five, though small ones can be far off."}, "notes": ["The gradients are for atoms at rest. Vzz is the tensor's principal value of largest size. A coupling is the size of eQVzz/h, for the isotope's tabulated quadrupole moment Q (Stone, IAEA, INDC(NDS)-0833, 2021). A site's number counts its element's sites in the structure's order.", "Our tests had no ²H, and no ¹⁴N in a molecule. Where water or a CH₃, NH₃ or NH₄ group turns, a measured coupling is an average, and can be far smaller.", "The remaining notes are on the crystal's structure and ground state.", "In a crystal of molecules, the gap in r²SCAN+rVV10 was typically 35 to 45% narrower than by G₀W₀ in our tests."], "caution": "Some of these results are doubtful; see the notes after them.", "structure": {"cell": {"a": 5.707, "b": 7.936, "c": 11.135, "alpha": 72.95, "beta": 86.91, "gamma": 77.58}, "sites": [["C", "2i", 0.0478, 0.4443, 0.3393], ["C", "2i", 0.0763, 0.2231, 0.9436], ["C", "2i", 0.078, 0.1568, 0.3002], ["C", "2i", 0.1402, 0.8581, 0.6395], ["C", "2i", 0.17, 0.3091, 0.2889], ["C", "2i", 0.1673, 0.574, 0.5984], ["C", "2i", 0.2629, 0.7247, 0.5876], ["C", "2i", 0.3259, 0.0208, 0.7851], ["C", "2i", 0.3808, 0.4087, 0.9085], ["C", "2i", 0.4166, 0.1809, 0.8015], ["H", "2i", -0.0177, 0.1594, 0.8926], ["H", "2i", 0.0422, 0.651, 0.0522], ["H", "2i", 0.1148, 0.1364, 0.0395], ["H", "2i", 0.1219, 0.5624, 0.3307], ["H", "2i", 0.1753, 0.0472, 0.2658], ["H", "2i", 0.2625, 0.47, 0.5581], ["H", "2i", 0.2597, 0.5386, 0.8682], ["H", "2i", 0.341, 0.3198, 0.243], ["H", "2i", 0.3907, 0.3804, 1.0102], ["H", "2i", 0.4297, 0.7398, 0.5387], ["H", "2i", 0.4411, 0.588, 0.1307], ["O", "2i", 0.3184, 0.8874, 0.8717], ["O", "2i", 0.4011, 0.7824, 0.2557], ["N", "2i", 0.2947, 0.2654, 0.8804], ["S", "2i", 0.257, 0.0525, 0.6259]], "relaxed_in": "r²SCAN+rVV10", "starting_structure": "a measured one from the Crystallography Open Database"}, "values": {"sites": {"C1": {"Vzz_1e21_V_per_m2": 3.26, "asymmetry": 0.01}, "C2": {"Vzz_1e21_V_per_m2": 3.28, "asymmetry": 0.09}, "C3": {"Vzz_1e21_V_per_m2": 3.15, "asymmetry": 0.2}, "C4": {"Vzz_1e21_V_per_m2": -2.66, "asymmetry": 0.24}, "C5": {"Vzz_1e21_V_per_m2": 2.94, "asymmetry": 0.13}, "C6": {"Vzz_1e21_V_per_m2": 2.98, "asymmetry": 0.1}, "C7": {"Vzz_1e21_V_per_m2": 3.06, "asymmetry": 0.17}, "C8": {"Vzz_1e21_V_per_m2": 3.69, "asymmetry": 0.48}, "C9": {"Vzz_1e21_V_per_m2": 3.27, "asymmetry": 0.12}, "C10": {"Vzz_1e21_V_per_m2": 2.7, "asymmetry": 0.38}, "H1": {"Vzz_1e21_V_per_m2": 2.76, "asymmetry": 0.09, "isotope": "2H", "quadrupole_coupling_size_MHz": 0.191, "highest_NQR_line_MHz": 0.147}, "H2": {"Vzz_1e21_V_per_m2": 2.77, "asymmetry": 0.07, "isotope": "2H", "quadrupole_coupling_size_MHz": 0.191, "highest_NQR_line_MHz": 0.147}, "H3": {"Vzz_1e21_V_per_m2": 2.75, "asymmetry": 0.06, "isotope": "2H", "quadrupole_coupling_size_MHz": 0.19, "highest_NQR_line_MHz": 0.146}, "H4": {"Vzz_1e21_V_per_m2": 2.76, "asymmetry": 0.05, "isotope": "2H", "quadrupole_coupling_size_MHz": 0.191, "highest_NQR_line_MHz": 0.145}, "H5": {"Vzz_1e21_V_per_m2": 2.74, "asymmetry": 0.08, "isotope": "2H", "quadrupole_coupling_size_MHz": 0.189, "highest_NQR_line_MHz": 0.145}, "H6": {"Vzz_1e21_V_per_m2": 2.9, "asymmetry": 0.06, "isotope": "2H", "quadrupole_coupling_size_MHz": 0.2, "highest_NQR_line_MHz": 0.153}, "H7": {"Vzz_1e21_V_per_m2": 2.68, "asymmetry": 0.06, "isotope": "2H", "quadrupole_coupling_size_MHz": 0.185, "highest_NQR_line_MHz": 0.141}, "H8": {"Vzz_1e21_V_per_m2": 2.86, "asymmetry": 0.06, "isotope": "2H", "quadrupole_coupling_size_MHz": 0.197, "highest_NQR_line_MHz": 0.151}, "H9": {"Vzz_1e21_V_per_m2": 2.77, "asymmetry": 0.09, "isotope": "2H", "quadrupole_coupling_size_MHz": 0.191, "highest_NQR_line_MHz": 0.148}, "H10": {"Vzz_1e21_V_per_m2": 2.87, "asymmetry": 0.07, "isotope": "2H", "quadrupole_coupling_size_MHz": 0.199, "highest_NQR_line_MHz": 0.152}, "H11": {"Vzz_1e21_V_per_m2": 2.81, "asymmetry": 0.07, "isotope": "2H", "quadrupole_coupling_size_MHz": 0.194, "highest_NQR_line_MHz": 0.149}, "O1": {"Vzz_1e21_V_per_m2": -15.2, "asymmetry": 0.13, "isotope": "17O", "quadrupole_coupling_size_MHz": 9.41, "highest_NQR_line_MHz": 2.81}, "O2": {"Vzz_1e21_V_per_m2": -13.9, "asymmetry": 0.37, "isotope": "17O", "quadrupole_coupling_size_MHz": 8.58, "highest_NQR_line_MHz": 2.51}, "N": {"Vzz_1e21_V_per_m2": -8.14, "asymmetry": 0.01, "Vzz_axis": "at 90° to its shortest bond (to C)", "isotope": "14N", "quadrupole_coupling_size_MHz": 4.02, "highest_NQR_line_MHz": 3.03}, "S": {"Vzz_1e21_V_per_m2": 18.0, "asymmetry": 0.96, "isotope": "33S", "quadrupole_coupling_size_MHz": 30.2, "highest_NQR_line_MHz": 17.3}}}, "ground_state": {"method": "r²SCAN+rVV10", "program": "dft", "energy_above_hull_meV_per_atom": 202, "magnetic_order": "none"}, "notes_on_the_results": {"notes": ["By Löwdin's projections, N's p orbital along the axis of Vzz holds 1.54 electrons, and the two across it 1.18 each on average. These counts move charge from anions to cations, so they compare only between sites with like neighbours, and to about 0.03 electron. In our tests such counts followed large changes of a gradient, but not always those of about 10%.", "Where the asymmetry is near 1, Vzz's sign and axis say little.", "The remaining notes are on the crystal's structure and ground state.", "Its volume ends 5% smaller than in the measured structure from which it began. The calculation leaves out thermal and zero-point expansion."]}, "run_times": {"this_property": ["r²SCAN+rVV10 single point with electric field gradients (50 atoms, 105 k-points): 23 s on 16 vCPUs (AMD EPYC).", "r²SCAN+rVV10 single point (50 atoms, 105 k-points): 32 s on 16 vCPUs (AMD EPYC).", "Together these used 15 vCPU-minutes."]}}